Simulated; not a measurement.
{"material": "amorphous Al₀.₈Er₀.₂O₁.₅ on 4H-SiC", "family": "amorphous insulators on GaN and silicon carbide", "design": {"channel": "4H-SiC", "host": "Al", "guest": "Er", "share": 0.2, "nitrogen": 0}, "what": "band alignment of amorphous Al₀.₈Er₀.₂O₁.₅ on 4H-SiC(0001)", "method": "The line-up is the mean of 10 stacks in r²SCAN, and the insulator's edges are the median of 6 vibrating cells in dielectric-dependent PBE0. All were quenched with the learned potential PET-MAD. The channel's edges are HSE06's, with spin–orbit coupling. The code is our DFT code, but for the channel's lattice and spin–orbit shift and the permittivity, which are VASP's. The interfaces are abrupt, with no interlayer. A stack has a gap if r²SCAN gives it over 0.3 eV at its one k-point. The others are averaged in, and the barriers are unsound if they are the majority. VASP is version 6.6.1, in our patched build r9 for the channel, and our patched build r10 for the permittivity. Stacks and cells of the glass are tested by their structures, with limits of our own, and those that fail are left out of the means. A stack fails if no chain of bonds leads through its insulator, if it holds a molecule of N₂, or if it partly crystallised. A cell of the glass fails for either of the last two reasons, and also counts as partly crystallised if neighbouring cations' bond-order vectors q₆ overlap by over 0.5 on average. One with a bond between two anions is also run in r²SCAN on 2×2×2 k-points, and fails unless it has a gap of at least 0.5 eV there. Any that fail several tests are counted under only one. The method's own check against measurements was made without these tests. In 1 of the 6 cells of the glass that count, the relaxation stopped with a force of over 0.1 eV/Å left. The largest is 0.16 eV/Å. PET-MAD gives forces in two ways, as the gradient of its energy and by a quicker direct prediction, which needn't agree with it. The glass alone was quenched with the gradient. The stacks, and the glasses in the method's own check against measurements, were quenched with the direct forces. On average, the middles of the stacks' films are 93% as dense as the glass. The optical permittivity is from r²SCAN in VASP.", "check_against_measurements": {"summary": "Barriers for holes were compared with 18 photoemission values from three groups, mostly of simple oxides on GaN. A change of insulator within one group's values was 0.63 eV off, against 1.03 eV for predicting no change, but among the metal oxides alone it was hardly better than predicting no change. Barriers for electrons failed the same check (1.6 eV off, no better than no change), and oxynitrides, the interface's own dipole and the other properties are unchecked.", "properties": {"barrier for holes": {"bar": "missed, with an error in a change of 0.63 eV, where 0.5 was allowed and predicting no change gives 1.03", "least_change_taken_as_resolved": "0.65 eV"}}, "failed": {"barrier for electrons": "an error in a change of 1.63 eV, against a bar of 0.50 and 1.60 for predicting no change"}}, "known_limit": "Against 12 measured cases on GaN and SiC, ten of this method's conduction edges were within about 0.8 eV, as often high as low. MgO's was about 3 eV too low, and that of an oxide of Al and Ti 1.5 eV too high. So a change in the barrier for electrons between insulators was no better than predicting none. Where our DFT code holds a lanthanide's 4f shell in the core, it uses pslibrary's PAW files with an added f projector. That projector was set by agreement with VASP, so a repeat in VASP isn't wholly independent.", "caveats": ["The learned potential treated Er as Y. DFT has Er with its 4f shell in the core, so the edges leave out any 4f levels.", "By our own rule, a cell is partly crystallised if its cations' strongest Bragg peak is over half a perfect crystal's. Glassy ones have 0.15 to 0.4 of it, and some lie between.", "The hybrid's gaps of these glasses can miss those of real films by about 2 eV either way. Silica's is 9.9 eV against a measured 8.9 (Afanas'ev and Stesmans, 2000), and MgO's barriers on GaN are 2.3 eV for holes and 0.1 for electrons, against a measured 1.2 and 2.8 (Supardan and colleagues, 2019)."], "against_photoemission": "This very pair wasn't compared. In the check's Al₂O₃ on 4H-SiC, the insulator's conduction edge over the channel's valence edge is 0.82 eV below one group's measured value, and the barrier for holes is 0.71 eV above one group's measured value. This design may miss by another amount.", "percent_of_stacks_with_a_gap": 100.0, "channel_gap_ev": 3.137, "values": {"electron_barrier_ev": 1.053, "hole_barrier_ev": 2.556, "insulator_gap_ev": 6.746, "density_g_cm3": 4.313, "optical_permittivity": 2.882}, "standard_errors_of_sampling": {"electron_barrier_ev": 0.096, "hole_barrier_ev": 0.112, "insulator_gap_ev": 0.101, "density_g_cm3": 0.037, "optical_permittivity": 0.018}, "tests_of_the_structures": {"stacks": {"calculated": 10, "passed": 10}, "cells_of_the_glass": {"calculated": 6, "passed": 6}}, "definitions": "The barrier for holes is the channel's valence edge less the insulator's, and that for electrons is the insulator's conduction edge less the channel's. By our own rule, the glass's valence edge passes over one filled level for every 20 anions, which in oxides usually puts it 0.2 to 0.7 eV under the highest, and with nitrogen can put it further. Its conduction edge passes over up to as many empty levels that are spread over fewer than ten atoms.", "run_times": ["r²SCAN and HSE06 on the channel's crystal in our DFT code (8 atoms): 8 s on 16 vCPUs (Intel Xeon).", "melt and quench of the insulator on the channel with PET-MAD, 10 runs (290 atoms): 1,156 to 3,574 s each on 16 vCPUs (AMD EPYC, Intel Xeon).", "r²SCAN relaxation of the stack in our DFT code, 10 runs (386 atoms): 184 to 381 s each on 16 vCPUs (AMD EPYC, Intel Xeon).", "melt, quench and vibrations of the glass with PET-MAD, on its energy's gradient, 6 runs (115 atoms): 2,101 to 4,535 s each on 4 vCPUs (AMD EPYC, Intel Xeon).", "r²SCAN relaxation of the glass in our DFT code, 6 runs (115 atoms): 203 to 601 s each on 16 vCPUs (AMD EPYC, Intel Xeon).", "levels of the glass in our DFT code, once with HSE06 and twice with dielectric-dependent PBE0, 6 runs (115 atoms): 159 to 315 s each on 16 vCPUs (AMD EPYC, Intel Xeon)."]}